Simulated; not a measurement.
{"material": "amorphous SiO₂/largely crystalline HfO₂ with an oxide layer of 75% Mo and 25% Te", "family": "dipole layers between amorphous silica and largely crystalline hafnia", "design": {"dopant": "Te", "codopant": "Mo", "share": 75}, "added_cations_1e14_per_cm2": {"Mo": 5.44, "Te": 1.81}, "method": "Learned potentials made this structure. NEP89 quenched the two films, and PET-MAD relaxed them, and then, with every mass set to 25 u, melted the middle of the stack at 5000 K, held it at 3200 K for 4.5 ps, cooled it to 1400 K in 9 ps and then to 100 K, and relaxed it. r²SCAN at 500 eV (PAW, Γ point, dipole correction) then relaxed it for up to 12 steps, towards 0.12 eV/Å. Atoms tagged 0 stayed where the potentials put them, and those tagged 2 moved as one body. The undoped stacks' and crystalline oxides' values were calculated beforehand in the DFT code, with the same PAW files. A threshold shift is the vacuum step of a blank, which is the same stack with a layer of HfO₂, less this stack's.", "check_against_measurements": "This method missed its check: for six elements, differences between mean shifts were 0.32 V off, where 0.25 was allowed and predicting no change gives 0.44. That supports a large change's direction, and not its size. The other quantities are unchecked. No measured shift was compared for Mo. No measured shift was compared for Te.", "limits": "There is no silicon channel, gate metal or fixed charge, and the layer was put at the interface by hand. The potentials have no explicit long-range electrostatics. PET-MAD's energies favour large dipoles more than r²SCAN's do, so it probably exaggerates differences between layers. The slab's free faces can set its gap. The melt's height is fixed by an assumed volume for each oxide, which the added thickness mostly repeats.", "note": "This is one small glass. Its step scatters from glass to glass by 0.6 to 1.2 V, depending on the layer, so only the mean of many is a prediction. A state's shares are as the DFT code divides it among the atoms, and another division would give other shares.", "zero_of_the_shifts": "The blank only adds HfO₂ to HfO₂, which should shift nothing, yet its vacuum step lies 0.26 ± 0.05 V from that of the stack with no layer, for an unknown cause. So the zero of these shifts is unsure by about that much, and those from the blank were mostly more negative than the measured ones.", "threshold_shift_of_all_cells_V": {"mean": -0.479, "standard_error": 0.072, "cells": 123, "mean_from_the_stack_with_no_layer": -0.195}, "r2SCAN": {"vacuum_step_hafnia_less_silica_eV": -1.122, "slab_gap_eV": 2.463, "highest_filled_state_shares": {"O": 0.95, "Si": 0.0, "Hf": 0.04, "Mo": 0.01, "Te": 0.0}, "lowest_empty_state_shares": {"O": 0.37, "Si": 0.0, "Hf": 0.04, "Mo": 0.59, "Te": 0.0}, "threshold_shift_V": -0.378, "largest_force_left_eV_per_angstrom": 0.108, "dopants": {"Mo": {"effective_coordination_number": 4.3, "oxygen_bond_angstrom": 1.81, "share_of_its_oxygens_on_Si": 0.04, "share_of_its_oxygens_on_Hf": 0.69}, "Te": {"effective_coordination_number": 3.17, "oxygen_bond_angstrom": 1.925, "share_of_its_oxygens_on_Si": 0.57, "share_of_its_oxygens_on_Hf": 0.57}}, "Si_O_Si_bridges": 44, "oxygens_on_one_Si": 8, "O_O_bonds": 0}, "structure_from_the_learned_potentials": {"cell_angstrom": [10.5, 10.5, 31.0], "elements": "O Si O O O O Si O O O Si O O O Si O O Si O Si O Si O O O Si O Si Si O Si Si O O O O Si O O O O O Si O O O O O Si Si Si Si O O O O O O O O Si O O Si Si Si O O Si O Si O O Hf O Hf Hf Hf Hf O Hf O Hf Hf O O Hf O Hf O Hf O Hf O O Hf O O O Hf O Hf O O O O O O O O O O Hf O O O O O O O O O O O Hf Hf Hf O Hf O O Hf O O O O Hf O Hf O Hf O O O Mo O O O O O O O Mo O Mo O O O O Te O Mo O O O O O O Mo O Mo O O Te", "tags": "010100001001101001000101011101000010001111011110110101011011111010010011112211221221121212112222111112212221122121222111122212211112121112222121111111111111111111111111111111", "positions_angstrom": [[2.121, 7.28, 5.412], [6.337, 8.659, 10.124], [10.264, 1.556, 8.147], [4.966, 2.57, 13.983], [2.691, 8.242, 7.901], [8.355, 8.876, 6.966], [4.831, 10.38, 6.295], [0.05, 10.174, 6.186], [7.282, 9.935, 10.497], [6.27, 8.581, 8.534], [0.687, 0.964, 6.923], [2.368, 9.316, 11.403], [1.558, 2.587, 10.029], [10.127, 7.461, 5.783], [1.643, 7.901, 11.548], [0.096, 8.623, 8.199], [5.405, 4.219, 6.562], [5.978, 5.632, 10.234], [1.073, 3.748, 7.752], [0.381, 2.865, 8.906], [3.674, 9.359, 5.717], [8.5, 3.632, 10.697], [3.021, 3.514, 5.889], [8.243, 7.811, 12.315], [0.8, 4.905, 5.428], [5.121, 4.119, 14.509], [7.661, 7.03, 15.435], [4.901, 1.727, 12.601], [0.868, 6.426, 5.995], [4.019, 2.642, 11.55], [1.425, 3.586, 6.176], [3.498, 0.993, 8.518], [4.831, 1.484, 5.821], [4.603, 10.494, 7.888], [4.013, 5.636, 18.736], [6.742, 6.724, 6.804], [9.913, 8.779, 6.736], [4.023, 2.496, 8.12], [3.485, 0.63, 10.066], [2.342, 4.532, 11.634], [3.506, 0.645, 17.744], [8.351, 2.012, 10.86], [6.857, 8.356, 7.048], [4.79, 5.569, 11.326], [2.642, 6.923, 12.379], [9.66, 3.73, 9.56], [6.692, 7.082, 10.469], [1.055, 6.288, 7.614], [3.461, 5.523, 12.271], [9.216, 7.373, 15.164], [1.317, 7.613, 8.504], [9.35, 8.891, 12.808], [0.813, 2.128, 5.773], [0.249, 8.336, 12.211], [2.126, 0.716, 7.666], [4.105, 0.309, 12.609], [9.734, 2.233, 14.27], [6.137, 9.443, 6.052], [6.413, 1.285, 12.224], [1.412, 7.267, 10.068], [3.766, 10.03, 11.226], [1.617, 2.15, 12.593], [4.026, 5.03, 13.71], [5.452, 5.758, 7.175], [7.729, 0.649, 11.506], [3.242, 7.932, 6.384], [4.287, 6.706, 6.568], [4.901, 8.966, 10.806], [4.372, 2.923, 6.577], [5.309, 5.519, 8.782], [2.396, 2.938, 11.396], [9.448, 8.807, 14.422], [7.968, 9.602, 21.888], [9.381, 2.83, 21.418], [2.51, 3.289, 23.567], [4.26, 4.703, 24.053], [8.028, 0.046, 19.908], [0.842, 0.269, 20.262], [4.26, 9.95, 24.066], [6.015, 5.815, 23.773], [5.906, 2.878, 21.443], [9.509, 3.285, 23.571], [0.76, 4.701, 24.053], [2.586, 8.192, 21.557], [7.562, 1.761, 21.287], [2.51, 0.563, 23.77], [9.551, 8.073, 21.616], [4.259, 8.576, 25.538], [6.858, 5.352, 16.424], [7.756, 3.328, 25.526], [4.121, 0.276, 20.034], [7.443, 0.91, 18.163], [9.511, 2.034, 25.155], [2.509, 8.537, 23.583], [4.257, 3.331, 25.524], [0.761, 9.949, 24.066], [8.844, 4.58, 16.182], [7.792, 4.307, 21.965], [4.211, 9.65, 21.926], [7.696, 5.576, 20.317], [6.037, 9.593, 16.121], [7.762, 4.701, 24.056], [0.76, 6.135, 25.584], [0.824, 7.072, 21.762], [4.261, 0.892, 25.583], [6.007, 3.291, 23.569], [6.008, 8.538, 23.583], [0.748, 9.606, 21.95], [0.721, 1.867, 21.762], [0.761, 0.891, 25.585], [0.763, 3.33, 25.524], [9.656, 9.102, 19.848], [2.511, 7.282, 25.162], [4.158, 4.4, 21.776], [7.766, 6.135, 25.587], [9.51, 0.558, 23.775], [6.012, 0.563, 23.773], [6.088, 10.094, 20.335], [4.821, 9.122, 18.538], [9.025, 4.461, 12.024], [2.523, 9.438, 20.006], [9.512, 5.813, 23.769], [9.508, 8.534, 23.582], [4.26, 6.136, 25.582], [6.1, 8.448, 21.508], [7.759, 9.948, 24.068], [6.011, 2.039, 25.154], [0.796, 10.383, 18.126], [2.397, 2.956, 21.396], [7.721, 7.099, 21.736], [2.415, 1.499, 19.965], [2.511, 2.039, 25.152], [6.06, 6.931, 19.936], [2.509, 5.815, 23.768], [5.985, 4.43, 20.111], [4.462, 7.202, 21.708], [9.546, 7.435, 18.367], [7.761, 0.89, 25.588], [9.512, 7.281, 25.162], [0.761, 8.576, 25.538], [6.012, 7.284, 25.164], [5.095, 4.236, 16.113], [7.756, 8.575, 25.54], [4.235, 1.805, 21.613], [1.006, 5.705, 20.158], [6.672, 4.7, 14.348], [10.088, 7.426, 16.496], [9.616, 1.277, 19.997], [8.88, 10.403, 12.4], [7.084, 4.417, 10.351], [1.395, 3.708, 15.043], [2.517, 8.849, 16.501], [0.918, 2.252, 14.342], [10.156, 2.51, 17.448], [2.115, 10.425, 16.937], [0.591, 4.459, 21.793], [7.743, 8.708, 18.337], [5.292, 2.028, 19.352], [8.906, 3.871, 19.726], [8.015, 5.909, 12.938], [8.036, 6.001, 18.239], [9.349, 3.952, 17.773], [9.571, 6.4, 20.271], [5.618, 6.876, 17.003], [0.099, 5.165, 18.274], [9.572, 6.164, 14.023], [1.588, 0.832, 15.366], [7.175, 3.576, 17.678], [4.584, 5.765, 20.298], [2.7, 6.272, 20.719], [6.068, 8.549, 17.457], [1.922, 4.185, 19.755], [1.054, 7.177, 19.07], [6.052, 2.028, 17.602]]}, "structure_after_r2SCAN": {"cell_angstrom": [10.5, 10.5, 31.0], "elements": "O Si O O O O Si O O O Si O O O Si O O Si O Si O Si O O O Si O Si Si O Si Si O O O O Si O O O O O Si O O O O O Si Si Si Si O O O O O O O O Si O O Si Si Si O O Si O Si O O Hf O Hf Hf Hf Hf O Hf O Hf Hf O O Hf O Hf O Hf O Hf O O Hf O O O Hf O Hf O O O O O O O O O O Hf O O O O O O O O O O O Hf Hf Hf O Hf O O Hf O O O O Hf O Hf O Hf O O O Mo O O O O O O O Mo O Mo O O O O Te O Mo O O O O O O Mo O Mo O O Te", "tags": "010100001001101001000101011101000010001111011110110101011011111010010011112211221221121212112222111112212221122121222111122212211112121112222121111111111111111111111111111111", "positions_angstrom": [[2.121, 7.28, 5.412], [6.282, 8.615, 10.126], [10.264, 1.556, 8.147], [4.846, 2.462, 13.988], [2.691, 8.242, 7.901], [8.355, 8.876, 6.966], [4.831, 10.38, 6.295], [0.05, 10.174, 6.186], [7.208, 9.887, 10.55], [6.27, 8.581, 8.534], [0.687, 0.964, 6.923], [2.289, 9.293, 11.391], [1.544, 2.543, 10.026], [10.127, 7.461, 5.783], [1.594, 7.866, 11.57], [0.096, 8.623, 8.199], [5.405, 4.219, 6.562], [5.962, 5.593, 10.241], [1.073, 3.748, 7.752], [0.381, 2.865, 8.906], [3.674, 9.359, 5.717], [8.476, 3.563, 10.723], [3.021, 3.514, 5.889], [8.257, 7.624, 12.324], [0.8, 4.905, 5.428], [4.984, 4.012, 14.504], [7.408, 6.918, 15.629], [4.851, 1.647, 12.596], [0.868, 6.426, 5.995], [3.991, 2.578, 11.539], [1.425, 3.586, 6.176], [3.498, 0.993, 8.518], [4.831, 1.484, 5.821], [4.603, 10.494, 7.888], [3.648, 5.363, 18.881], [6.742, 6.724, 6.804], [9.913, 8.779, 6.736], [4.023, 2.496, 8.12], [3.459, 0.591, 10.053], [2.31, 4.494, 11.582], [3.236, 0.408, 17.896], [8.337, 1.941, 10.91], [6.857, 8.356, 7.048], [4.772, 5.502, 11.325], [2.631, 6.887, 12.351], [9.643, 3.686, 9.594], [6.657, 7.049, 10.47], [1.055, 6.288, 7.614], [3.423, 5.474, 12.242], [8.952, 7.244, 15.304], [1.317, 7.613, 8.504], [9.289, 8.747, 12.882], [0.813, 2.128, 5.773], [0.237, 8.253, 12.342], [2.126, 0.716, 7.666], [4.088, 0.217, 12.582], [9.656, 2.172, 14.196], [6.137, 9.443, 6.052], [6.389, 1.247, 12.27], [1.349, 7.265, 10.074], [3.705, 9.969, 11.197], [1.615, 2.124, 12.626], [3.93, 4.941, 13.681], [5.452, 5.758, 7.175], [7.697, 0.578, 11.565], [3.242, 7.932, 6.384], [4.287, 6.706, 6.568], [4.816, 8.888, 10.756], [4.372, 2.923, 6.577], [5.309, 5.519, 8.782], [2.37, 2.892, 11.4], [9.249, 8.638, 14.501], [7.618, 9.288, 21.997], [9.035, 2.53, 21.538], [2.143, 2.94, 23.69], [3.894, 4.355, 24.176], [7.675, -0.246, 20.025], [0.49, -0.021, 20.371], [3.893, 9.602, 24.19], [5.648, 5.467, 23.896], [5.555, 2.573, 21.557], [9.142, 2.937, 23.694], [0.393, 4.352, 24.176], [2.197, 7.885, 21.674], [7.216, 1.467, 21.407], [2.143, 0.215, 23.894], [9.202, 7.77, 21.738], [3.892, 8.228, 25.662], [6.6, 5.182, 16.511], [7.389, 2.979, 25.649], [3.77, -0.016, 20.148], [7.132, 0.682, 18.284], [9.144, 1.686, 25.278], [2.143, 8.189, 23.706], [3.89, 2.983, 25.647], [0.394, 9.6, 24.19], [8.562, 4.34, 16.308], [7.438, 3.999, 22.075], [3.846, 9.321, 22.042], [7.325, 5.297, 20.44], [5.661, 9.393, 16.35], [7.395, 4.352, 24.18], [0.393, 5.787, 25.707], [0.456, 6.733, 21.933], [3.894, 0.544, 25.706], [5.64, 2.942, 23.692], [5.641, 8.19, 23.706], [0.39, 9.279, 22.066], [0.368, 1.537, 21.881], [0.394, 0.542, 25.708], [0.396, 2.981, 25.647], [9.344, 8.826, 19.962], [2.144, 6.934, 25.286], [3.789, 4.085, 21.888], [7.399, 5.786, 25.71], [9.143, 0.209, 23.899], [5.646, 0.215, 23.896], [5.737, 9.839, 20.486], [4.447, 8.806, 18.733], [8.972, 4.387, 12.069], [2.166, 9.157, 20.14], [9.145, 5.465, 23.892], [9.142, 8.186, 23.705], [3.893, 5.788, 25.706], [5.735, 8.149, 21.618], [7.392, 9.6, 24.192], [5.644, 1.69, 25.277], [0.514, 10.19, 18.201], [2.033, 2.645, 21.525], [7.354, 6.8, 21.86], [2.068, 1.216, 20.087], [2.144, 1.691, 25.276], [5.686, 6.643, 20.053], [2.142, 5.467, 23.891], [5.614, 4.153, 20.245], [4.099, 6.887, 21.839], [9.252, 7.17, 18.506], [7.394, 0.541, 25.712], [9.145, 6.933, 25.286], [0.394, 8.228, 25.662], [5.645, 6.936, 25.287], [4.875, 4.099, 16.099], [7.389, 8.227, 25.663], [3.889, 1.498, 21.739], [0.639, 5.406, 20.286], [6.535, 4.594, 14.393], [9.815, 7.289, 16.646], [9.26, 0.988, 20.116], [8.809, 10.262, 12.454], [7.072, 4.372, 10.359], [1.22, 3.722, 15.012], [2.19, 8.759, 16.464], [0.835, 2.226, 14.349], [9.894, 2.313, 17.589], [1.831, 10.306, 17.015], [0.229, 4.118, 21.93], [7.376, 8.45, 18.535], [4.986, 1.764, 19.477], [8.572, 3.599, 19.835], [7.895, 5.774, 12.959], [7.71, 5.752, 18.361], [9.036, 3.722, 17.908], [9.214, 6.111, 20.416], [5.288, 6.633, 17.116], [-0.242, 4.988, 18.408], [9.302, 6.003, 14.198], [1.438, 0.866, 15.494], [6.851, 3.349, 17.787], [4.206, 5.472, 20.452], [2.335, 5.945, 20.877], [5.714, 8.291, 17.638], [1.525, 3.876, 19.881], [0.728, 6.936, 19.275], [5.753, 1.791, 17.738]]}, "run_times": ["melt and quench of 2 cells with the learned potential PET-MAD, 64 runs (174 atoms): 2,649 to 7,517 s each on 4 vCPUs (AMD EPYC, Intel Xeon).", "r²SCAN relaxation, 128 runs (174 atoms): 119 to 996 s each on 16 vCPUs (AMD EPYC, Intel Xeon).", "HSE06 single point, 4 runs (174 atoms): 611 to 1,104 s each on 16 vCPUs (AMD EPYC, Intel Xeon)."]}